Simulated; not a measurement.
{"formula": "BaNb2O6", "space_group": "Pmma", "property": "shifts of the vibrations at Γ with pressure", "method": {"name": "harmonic modes at Γ, from force constants by perturbation theory in r²SCAN, in cells with 2% less and more volume, with the shape and atoms relaxed", "program": "The DFT code, with our own scripts for the modes and their slopes", "known_error": "In our tests on 14 insulators without moments, half of 62 measured slopes, all under 10 cm⁻¹ per GPa, were met within 0.4, and nine in ten within 1.1."}, "notes": ["A Grüneisen parameter is −d ln ν/d ln V, and a slope is that times the frequency over the bulk modulus, both at zero pressure and 0 K.", "A line whose frequency is imaginary or zero is given no shift.", "Under 50 cm⁻¹ neither a Grüneisen parameter nor a slope counts as a value, since a small error in the forces can change them much.", "In our tests, two codes' Grüneisen parameters differed by up to 0.15 for lines above 170 cm⁻¹, and mostly by up to 0.4 for those from 90 to 150, and none under 90 was compared. For a line near 90 cm⁻¹ that pressure softens fast, they were −5.9 and −4.4.", "Polar modes are taken at their transverse frequencies.", "A negative frequency is an imaginary one.", "The remaining notes are on the crystal's structure and ground state.", "A real form can lie above another if it is made at high pressure or temperature. DFT can also misrank two forms, as r²SCAN puts rutile above anatase, and hcp Co above bcc.", "The gap in r²SCAN is typically 20 to 30% too narrow, by our tests."], "caution": "Some of these results are doubtful; see the notes after them.", "values": {"highest_mode_slope_cm-1_per_GPa": null, "highest_mode_gruneisen_parameter": null, "least_gruneisen_parameter_of_modes_from_50_cm-1": null, "modes": [{"frequency_cm-1": -208, "symmetry": "B2u", "allowed_in": "infrared", "gruneisen_parameter": null, "slope_cm-1_per_GPa": null, "kinetic_energy_and_motion": "O 64%, Nb 36%; stretches Nb–O"}, {"frequency_cm-1": -162, "symmetry": "Au", "allowed_in": "neither Raman nor infrared", "gruneisen_parameter": null, "slope_cm-1_per_GPa": null, "kinetic_energy_and_motion": "Nb 68%, O 32%; stretches Nb–O"}, {"frequency_cm-1": -140, "symmetry": "B3g", "allowed_in": "Raman", "gruneisen_parameter": null, "slope_cm-1_per_GPa": null, "kinetic_energy_and_motion": "Nb 95%"}, {"frequency_cm-1": -131, "symmetry": "B1g", "allowed_in": "Raman", "gruneisen_parameter": null, "slope_cm-1_per_GPa": null, "kinetic_energy_and_motion": "Nb 99%"}, {"frequency_cm-1": -85, "symmetry": "B3u", "allowed_in": "infrared", "gruneisen_parameter": null, "slope_cm-1_per_GPa": null, "kinetic_energy_and_motion": "O 89%"}, {"frequency_cm-1": -13, "symmetry": "B1u", "allowed_in": "infrared", "gruneisen_parameter": null, "slope_cm-1_per_GPa": null, "kinetic_energy_and_motion": "O 59%, Ba 39%"}, {"frequency_cm-1": 43, "symmetry": "B3u", "allowed_in": "infrared", "gruneisen_parameter": null, "slope_cm-1_per_GPa": null, "kinetic_energy_and_motion": "Nb 42%, O 33%, Ba 25%"}, {"frequency_cm-1": 47, "symmetry": "B2g", "allowed_in": "Raman", "gruneisen_parameter": null, "slope_cm-1_per_GPa": null, "kinetic_energy_and_motion": "Ba 92%"}, {"frequency_cm-1": 57, "symmetry": "Ag", "allowed_in": "Raman", "gruneisen_parameter": null, "slope_cm-1_per_GPa": null, "kinetic_energy_and_motion": "Ba 98%"}, {"frequency_cm-1": 61, "symmetry": "B3u", "allowed_in": "infrared", "gruneisen_parameter": null, "slope_cm-1_per_GPa": null, "kinetic_energy_and_motion": "Nb 64%, Ba 26%"}, {"frequency_cm-1": 73, "symmetry": "B3g", "allowed_in": "Raman", "gruneisen_parameter": null, "slope_cm-1_per_GPa": null, "kinetic_energy_and_motion": "Ba 99%"}, {"frequency_cm-1": 89, "symmetry": "B2u", "allowed_in": "infrared", "gruneisen_parameter": null, "slope_cm-1_per_GPa": null, "kinetic_energy_and_motion": "Ba 66%, Nb 20%"}, {"frequency_cm-1": 108, "symmetry": "Au", "allowed_in": "neither Raman nor infrared", "gruneisen_parameter": null, "slope_cm-1_per_GPa": null, "kinetic_energy_and_motion": "O 68%, Nb 32%"}, {"frequency_cm-1": 114, "symmetry": "B1u", "allowed_in": "infrared", "gruneisen_parameter": null, "slope_cm-1_per_GPa": null, "kinetic_energy_and_motion": "O 55%, Nb 29%, Ba 16%"}, {"frequency_cm-1": 139, "symmetry": "B2g", "allowed_in": "Raman", "gruneisen_parameter": null, "slope_cm-1_per_GPa": null, "kinetic_energy_and_motion": "Nb 51%, O 49%"}, {"frequency_cm-1": 160, "symmetry": "Ag", "allowed_in": "Raman", "gruneisen_parameter": null, "slope_cm-1_per_GPa": null, "kinetic_energy_and_motion": "O 72%, Nb 28%"}, {"frequency_cm-1": 162, "symmetry": "B1u", "allowed_in": "infrared", "gruneisen_parameter": null, "slope_cm-1_per_GPa": null, "kinetic_energy_and_motion": "Nb 53%, O 35%"}, {"frequency_cm-1": 196, "symmetry": "B3u", "allowed_in": "infrared", "gruneisen_parameter": null, "slope_cm-1_per_GPa": null, "kinetic_energy_and_motion": "O 88%"}, {"frequency_cm-1": 207, "symmetry": "B2g", "allowed_in": "Raman", "gruneisen_parameter": null, "slope_cm-1_per_GPa": null, "kinetic_energy_and_motion": "O 76%, Nb 21%"}, {"frequency_cm-1": 213, "symmetry": "B1u", "allowed_in": "infrared", "gruneisen_parameter": null, "slope_cm-1_per_GPa": null, "kinetic_energy_and_motion": "O 85%"}, {"frequency_cm-1": 222, "symmetry": "Ag", "allowed_in": "Raman", "gruneisen_parameter": null, "slope_cm-1_per_GPa": null, "kinetic_energy_and_motion": "O 75%, Nb 25%"}, {"frequency_cm-1": 229, "symmetry": "B3g", "allowed_in": "Raman", "gruneisen_parameter": null, "slope_cm-1_per_GPa": null, "kinetic_energy_and_motion": "O 95%"}, {"frequency_cm-1": 246, "symmetry": "B3u", "allowed_in": "infrared", "gruneisen_parameter": null, "slope_cm-1_per_GPa": null, "kinetic_energy_and_motion": "O 75%, Nb 20%"}, {"frequency_cm-1": 266, "symmetry": "B2g", "allowed_in": "Raman", "gruneisen_parameter": null, "slope_cm-1_per_GPa": null, "kinetic_energy_and_motion": "O 56%, Nb 39%"}, {"frequency_cm-1": 270, "symmetry": "B2u", "allowed_in": "infrared", "gruneisen_parameter": null, "slope_cm-1_per_GPa": null, "kinetic_energy_and_motion": "O 99%"}, {"frequency_cm-1": 272, "symmetry": "B1g", "allowed_in": "Raman", "gruneisen_parameter": null, "slope_cm-1_per_GPa": null, "kinetic_energy_and_motion": "O 100%"}, {"frequency_cm-1": 276, "symmetry": "B3g", "allowed_in": "Raman", "gruneisen_parameter": null, "slope_cm-1_per_GPa": null, "kinetic_energy_and_motion": "O 99%"}, {"frequency_cm-1": 292, "symmetry": "Au", "allowed_in": "neither Raman nor infrared", "gruneisen_parameter": null, "slope_cm-1_per_GPa": null, "kinetic_energy_and_motion": "O 100%"}, {"frequency_cm-1": 300, "symmetry": "Ag", "allowed_in": "Raman", "gruneisen_parameter": null, "slope_cm-1_per_GPa": null, "kinetic_energy_and_motion": "Nb 66%, O 34%"}, {"frequency_cm-1": 308, "symmetry": "B1u", "allowed_in": "infrared", "gruneisen_parameter": null, "slope_cm-1_per_GPa": null, "kinetic_energy_and_motion": "O 98%"}, {"frequency_cm-1": 327, "symmetry": "Ag", "allowed_in": "Raman", "gruneisen_parameter": null, "slope_cm-1_per_GPa": null, "kinetic_energy_and_motion": "O 77%, Nb 22%"}, {"frequency_cm-1": 332, "symmetry": "B2u", "allowed_in": "infrared", "gruneisen_parameter": null, "slope_cm-1_per_GPa": null, "kinetic_energy_and_motion": "O 100%"}, {"frequency_cm-1": 354, "symmetry": "B1u", "allowed_in": "infrared", "gruneisen_parameter": null, "slope_cm-1_per_GPa": null, "kinetic_energy_and_motion": "O 70%, Nb 30%; stretches Nb–O"}, {"frequency_cm-1": 384, "symmetry": "B2g", "allowed_in": "Raman", "gruneisen_parameter": null, "slope_cm-1_per_GPa": null, "kinetic_energy_and_motion": "Nb 77%, O 23%"}, {"frequency_cm-1": 400, "symmetry": "B3u", "allowed_in": "infrared", "gruneisen_parameter": null, "slope_cm-1_per_GPa": null, "kinetic_energy_and_motion": "O 86%; stretches Nb–O"}, {"frequency_cm-1": 432, "symmetry": "B1g", "allowed_in": "Raman", "gruneisen_parameter": null, "slope_cm-1_per_GPa": null, "kinetic_energy_and_motion": "O 100%; stretches Nb–O"}, {"frequency_cm-1": 447, "symmetry": "B2g", "allowed_in": "Raman", "gruneisen_parameter": null, "slope_cm-1_per_GPa": null, "kinetic_energy_and_motion": "O 100%; stretches Nb–O"}, {"frequency_cm-1": 448, "symmetry": "B3u", "allowed_in": "infrared", "gruneisen_parameter": null, "slope_cm-1_per_GPa": null, "kinetic_energy_and_motion": "O 96%; stretches Nb–O"}, {"frequency_cm-1": 456, "symmetry": "Ag", "allowed_in": "Raman", "gruneisen_parameter": null, "slope_cm-1_per_GPa": null, "kinetic_energy_and_motion": "Nb 52%, O 47%"}, {"frequency_cm-1": 478, "symmetry": "B1u", "allowed_in": "infrared", "gruneisen_parameter": null, "slope_cm-1_per_GPa": null, "kinetic_energy_and_motion": "O 99%; stretches Nb–O"}, {"frequency_cm-1": 480, "symmetry": "B3g", "allowed_in": "Raman", "gruneisen_parameter": null, "slope_cm-1_per_GPa": null, "kinetic_energy_and_motion": "O 100%; stretches Nb–O"}, {"frequency_cm-1": 483, "symmetry": "Ag", "allowed_in": "Raman", "gruneisen_parameter": null, "slope_cm-1_per_GPa": null, "kinetic_energy_and_motion": "O 97%; stretches Nb–O"}, {"frequency_cm-1": 491, "symmetry": "Au", "allowed_in": "neither Raman nor infrared", "gruneisen_parameter": null, "slope_cm-1_per_GPa": null, "kinetic_energy_and_motion": "O 100%; stretches Nb–O"}, {"frequency_cm-1": 514, "symmetry": "B2u", "allowed_in": "infrared", "gruneisen_parameter": null, "slope_cm-1_per_GPa": null, "kinetic_energy_and_motion": "O 100%; stretches Nb–O"}, {"frequency_cm-1": 566, "symmetry": "B2g", "allowed_in": "Raman", "gruneisen_parameter": null, "slope_cm-1_per_GPa": null, "kinetic_energy_and_motion": "O 97%; stretches Nb–O"}, {"frequency_cm-1": 574, "symmetry": "B1u", "allowed_in": "infrared", "gruneisen_parameter": null, "slope_cm-1_per_GPa": null, "kinetic_energy_and_motion": "O 80%, Nb 20%; stretches Nb–O"}, {"frequency_cm-1": 577, "symmetry": "B3u", "allowed_in": "infrared", "gruneisen_parameter": null, "slope_cm-1_per_GPa": null, "kinetic_energy_and_motion": "O 99%; stretches Nb–O"}, {"frequency_cm-1": 618, "symmetry": "Ag", "allowed_in": "Raman", "gruneisen_parameter": null, "slope_cm-1_per_GPa": null, "kinetic_energy_and_motion": "O 97%; stretches Nb–O"}, {"frequency_cm-1": 764, "symmetry": "B2g", "allowed_in": "Raman", "gruneisen_parameter": null, "slope_cm-1_per_GPa": null, "kinetic_energy_and_motion": "O 96%; stretches Nb–O"}, {"frequency_cm-1": 841, "symmetry": "B1u", "allowed_in": "infrared", "gruneisen_parameter": null, "slope_cm-1_per_GPa": null, "kinetic_energy_and_motion": "O 96%; stretches Nb–O"}, {"frequency_cm-1": 841, "symmetry": "B3u", "allowed_in": "infrared", "gruneisen_parameter": null, "slope_cm-1_per_GPa": null, "kinetic_energy_and_motion": "O 100%; stretches Nb–O"}], "bulk_modulus_GPa": 141, "percent_change_of_axes_for_1_percent_of_volume": {"a": 0.48, "b": 0.22, "c": 0.3}}, "structure": {"cell": {"a": 10.503, "b": 3.924, "c": 6.163}, "sites": [["Ba", "2e", 0.25, 0, 0.1831], ["Nb", "4j", 0.0774, 0.5, 0.7147], ["O", "2b", 0, 0.5, 0], ["O", "2f", 0.25, 0.5, 0.8437], ["O", "4i", 0.0845, 0, 0.7205], ["O", "4j", 0.1077, 0.5, 0.3969]], "relaxed_in": "r²SCAN", "starting_structure": "a calculated one from the Materials Project"}, "ground_state": {"method": "r²SCAN", "program": "dft", "energy_above_hull_meV_per_atom": 36, "magnetic_order": "none"}, "notes_on_the_results": {"notes": ["An imaginary frequency means that in r²SCAN the crystal would distort along that vibration. Moving the atoms along the vibration at 208i cm⁻¹ would lower the space group to Pma2.", "No shift counts as a value, since the structure is unstable as calculated.", "Its harmonic spectrum, by frozen waves, has a mode of 208i cm⁻¹ at Γ, so the crystal may distort at 0 K, and all of this is for the undistorted structure.", "The remaining notes are on the crystal's structure and ground state.", "The crystal lies 36 meV per atom above another structure of this formula, a measured one (COD 1534920) in space group P2_1/c."]}, "run_times": {"this_property": ["r²SCAN relaxation in a fixed cell, 6 runs (18 atoms, 144 k-points): from 9 s (1 step) to 25 s (6 steps) on 16 vCPUs (AMD EPYC), summing to 96 s.", "r²SCAN DFPT Γ-point phonons with their ground state, 3 runs (18 atoms, 60 k-points): 34 to 44 s each on 16 vCPUs (AMD EPYC), summing to 1.9 min.", "Together these used 57 vCPU-minutes."]}}